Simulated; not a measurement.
{"formula": "GeTe", "space_group": "R3m", "property": "quasiparticle band gap", "method": {"name": "G₀W₀ from r²SCAN, without phonons or spin–orbit coupling, but for the values that name the coupling", "program": "dft", "known_error": "In our tests on 16 semiconductors with heavy atoms, none an oxide, G₀W₀ from r²SCAN missed the measured band gap by 0.2 eV on average without spin–orbit coupling, and by 0.13 with it."}, "notes": ["For the gap with spin–orbit coupling, each band edge is moved as the coupling moves it in r²SCAN.", "The DFT code gives the quasiparticle levels, and our own scripts extrapolate them in plane waves and k-points and interpolate them onto a denser mesh of k-points.", "Coordinates of k are in the reciprocal axes of the conventional cell.", "The remaining notes are on the crystal's structure and ground state.", "A real form can lie above another if it is made at high pressure or temperature. DFT can also misrank two forms, as r²SCAN puts rutile above anatase, and hcp Co above bcc."], "caution": "The crystal's structure or ground state is in some doubt; see the notes after the results.", "structure": {"cell": {"a": 4.172, "c": 10.811}, "sites": [["Ge", "3a", 0, 0, 0], ["Te", "3a", 0, 0, 0.4677]], "relaxed_in": "r²SCAN+rVV10", "starting_structure": "a calculated one from the Materials Project"}, "values": {"band_gap_eV": 0.72, "gap_type": "indirect", "valence_top_at": "near k = (0.17, 0, 0.76)", "conduction_bottom_at": "zone-boundary point k = (0.5, 0, 0.5)", "least_direct_gap_eV": 0.97, "least_direct_gap_at": "zone-boundary point k = (0.5, 0, 0.5)", "numerical_error_eV": 0.1, "quasiparticle_weight_at_valence_top": 0.77, "quasiparticle_weight_at_conduction_bottom": 0.77, "gap_between_the_same_states_in_r²SCAN_eV": 0.53, "gap_between_the_same_states_with_bare_exchange_eV": 3.8, "band_gap_with_spin_orbit_eV": 0.63, "least_direct_gap_with_spin_orbit_eV": 0.91}, "measured": ["The measured band gap is 0.6 eV, at an unstated temperature, taken here to be of the form with space group R3m (quoted by Nakamura et al., Scientific Reports, 2020).", "A measured gap includes the effects of vibrations and of spin–orbit coupling, which usually narrow it, and an optical one is lower again by the exciton's binding. Where the gap is indirect, a value that isn't said to be direct or indirect may be the lowest direct gap.", "Measured: optical gap 0.8 eV (crystalline, approximate absorption edge, probably Burstein-shifted above the true gap).", "Measured: optical gap 0.5 eV."], "ground_state": {"method": "r²SCAN+rVV10", "program": "dft", "energy_above_hull_meV_per_atom": 24, "band_gap_eV": 0.51, "band_gap_with_spin_orbit_eV": 0.43, "magnetic_order": "none"}, "notes_on_the_results": {"notes": ["G₀W₀ starts from r²SCAN without rVV10, whose gap on this structure is 0.53 eV.", "On 216 k-points, with the screening and the empty bands cut off at 100 eV, G₀W₀'s gap is an unconverged 0.61 eV. Extrapolating the mesh, from 128 and 216 points, changes that by +0.02 eV. Extrapolating the basis, by runs with harder PAW files and cutoffs of up to 600 eV on a coarser mesh, changes it by +0.09 eV. The numerical error is about ±0.10 eV, mostly from carrying the basis's effect from the coarser mesh to the edge states.", "The remaining notes are on the crystal's structure and ground state.", "The crystal lies 24 meV per atom above another structure of this formula, one from Alexandria in space group R-3m, whose strongest bonds, judged by their lengths, form layers."]}, "run_times": {"this_property": ["G₀W₀@r²SCAN quasiparticle energies with their ground state, 6 runs (2 atoms): from 2 s (2×2×2 k-mesh, 138 bands, 100 eV screening cutoff) to 6.8 min (2×2×2 k-mesh, 1,828 bands, 600 eV screening cutoff) on 4 vCPUs, summing to 10 min.", "r²SCAN+rVV10 single point with band energies, 2 runs (2 atoms, 432 k-points): 3 s (bands at 3 k-points) and 5 s (bands at 44 k-points) on 4 vCPUs (AMD EPYC).", "r²SCAN single point, 2 runs (2 atoms): 1 s (196 k-points) and 2 s (9×9×9 k-mesh) on 4 vCPUs (AMD EPYC).", "r²SCAN single point with band energies, 4 runs (2 atoms, 432 k-points): from 2 s (bands at 11 k-points) to 5 s (bands at 249 k-points) on 4 vCPUs (AMD EPYC), summing to 14 s.", "r²SCAN+SOC single point with band energies (2 atoms, 320 k-points, with a search for the band edges): 43 s on 4 vCPUs (AMD EPYC).", "Together these used 46 vCPU-minutes."]}}